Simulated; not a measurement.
{"series": "A free film of Ga2O3, about 1.5 nm thick, at its crystal's own lattice, bare", "what_changes": "the phase and its face", "about": "These values are gathered from the members' own records, and the series may have further members that aren't given here. A pair of members is compared in the methods that have both. The methods disagree on it if two put it in opposite orders, each by more than any stated margin, and it's otherwise too close to tell if one is within that margin. Signs are counted likewise. A percentage is null where the mean size is within the margin. Agreement between methods doesn't show that they're right.", "quantities": [{"quantity": "the mean surface energy of its two faces, in J/m²", "methods_and_checks": ["Single points, in VASP unless another code is named, on r²SCAN+rVV10 structures that the learned potential PET-MAD searched, at 0 K with static nuclei. One-shot HSE06 is HSE06's energy and levels on r²SCAN+rVV10's orbitals, without self-consistency. r²SCAN+rVV10's bare surface energies, as means over Wulff shapes, against 17 measured on oxides, nearly all by calorimetry on powders: 28% off on average (our mark is 25%), and 7 are too large in size; the changes between them are 79% off (mark 50%), and 37 of 49 go the right way. This missed our marks. The measurements disagree too: monoclinic ZrO2 has 3.45 J/m² by its heat of solution (Radha et al., 2009), and 1.93 by that of adsorbing water (Drazin and Castro, 2015). r²SCAN+rVV10's shifts of the outer atoms, against 18 from diffraction on TiO2, Al2O3, MgO and ZnO: 64% off on average (our mark is 40%), and 12 are too large in size; 16 of 18 have the right sign. This missed our marks. A search with twice the effort, from another seed, found a lower form, by over 0.02 J/m², in 0 of 40 bare films that keep their phase. The largest gain was 0.00 J/m², or 0% of their mean surface energy. The records give the forms so found, but a film with no such start may have missed as much."], "members": [{"member": "α (corundum, R-3c), (0001) with 6 layers (1.3 nm)", "r²SCAN+rVV10": 1.502, "r²SCAN": 1.262, "PBEsol": 1.109, "LDA": 1.294, "one-shot HSE06": 1.065}, {"member": "α (corundum, R-3c), (01-12) with 8 layers (1.5 nm)", "r²SCAN+rVV10": 1.782, "r²SCAN": 1.536, "PBEsol": 1.393, "LDA": 1.598, "one-shot HSE06": 1.393}, {"member": "α (corundum, R-3c), (10-10) with 10 layers (1.4 nm)", "r²SCAN+rVV10": 2.031, "r²SCAN": 1.769, "PBEsol": 1.599, "LDA": 1.861, "one-shot HSE06": 1.574}, {"member": "α (corundum, R-3c), (11-20) with 6 layers (1.5 nm)", "r²SCAN+rVV10": 1.905, "r²SCAN": 1.626, "PBEsol": 1.457, "LDA": 1.761, "one-shot HSE06": 1.422}, {"member": "β (C2/m), (-201) with 6 layers (1.4 nm)", "r²SCAN+rVV10": 1.291, "r²SCAN": 1.08, "PBEsol": 0.914, "LDA": 1.075, "one-shot HSE06": 0.946}, {"member": "β (C2/m), (001) with 6 layers (1.7 nm)", "note": "It lies on another cut of the crystal than the one that breaks the fewest bonds, on which it ended higher or left its phase. Like films may lie on either cut, and a difference between them can be mainly due to that.", "r²SCAN+rVV10": 1.593, "r²SCAN": 1.36, "PBEsol": 1.231, "LDA": 1.448, "one-shot HSE06": 1.168}, {"member": "β (C2/m), (010) with 10 layers (1.5 nm)", "r²SCAN+rVV10": 1.781, "r²SCAN": 1.527, "PBEsol": 1.362, "LDA": 1.618}, {"member": "β (C2/m), (100) with 6 layers (1.8 nm)", "r²SCAN+rVV10": 0.889, "r²SCAN": 0.673, "PBEsol": 0.59, "LDA": 0.774, "one-shot HSE06": 0.538, "PBEsol in Quantum ESPRESSO": 0.601}], "agreement": {"margin": 0.02, "all methods": {"on_each_member's_sign": {"agree": 8, "disagree": 0}, "on_each_pair's_order": {"agree": 27, "disagree": 0, "too_close_to_tell": 1}}, "r²SCAN against r²SCAN+rVV10": {"on_each_member's_sign": {"agree": 8, "disagree": 0}, "on_each_pair's_order": {"agree": 27, "disagree": 0, "too_close_to_tell": 1}, "mean_difference": -0.243, "mean_absolute_difference_as_percent_of_the_mean_size": 15.2, "mean_absolute_difference_in_changes_between_members_as_percent_of_their_mean_size": 6.4}, "PBEsol against r²SCAN+rVV10": {"on_each_member's_sign": {"agree": 8, "disagree": 0}, "on_each_pair's_order": {"agree": 27, "disagree": 0, "too_close_to_tell": 1}, "mean_difference": -0.39, "mean_absolute_difference_as_percent_of_the_mean_size": 24.4, "mean_absolute_difference_in_changes_between_members_as_percent_of_their_mean_size": 12.6}, "LDA against r²SCAN+rVV10": {"on_each_member's_sign": {"agree": 8, "disagree": 0}, "on_each_pair's_order": {"agree": 27, "disagree": 0, "too_close_to_tell": 1}, "mean_difference": -0.168, "mean_absolute_difference_as_percent_of_the_mean_size": 10.5, "mean_absolute_difference_in_changes_between_members_as_percent_of_their_mean_size": 9.5}, "one-shot HSE06 against r²SCAN+rVV10": {"on_each_member's_sign": {"agree": 7, "disagree": 0}, "on_each_pair's_order": {"agree": 21, "disagree": 0}, "mean_difference": -0.412, "mean_absolute_difference_as_percent_of_the_mean_size": 26.3, "mean_absolute_difference_in_changes_between_members_as_percent_of_their_mean_size": 13.7}}}, {"quantity": "the film's energy over the compound's usual crystal, in meV per cation", "methods_and_checks": ["Single points, in VASP unless another code is named, on r²SCAN+rVV10 structures that the learned potential PET-MAD searched, at 0 K with static nuclei. One-shot HSE06 is HSE06's energy and levels on r²SCAN+rVV10's orbitals, without self-consistency. r²SCAN+rVV10's bare surface energies, as means over Wulff shapes, against 17 measured on oxides, nearly all by calorimetry on powders: 28% off on average (our mark is 25%), and 7 are too large in size; the changes between them are 79% off (mark 50%), and 37 of 49 go the right way. This missed our marks. The measurements disagree too: monoclinic ZrO2 has 3.45 J/m² by its heat of solution (Radha et al., 2009), and 1.93 by that of adsorbing water (Drazin and Castro, 2015). r²SCAN+rVV10's shifts of the outer atoms, against 18 from diffraction on TiO2, Al2O3, MgO and ZnO: 64% off on average (our mark is 40%), and 12 are too large in size; 16 of 18 have the right sign. This missed our marks. A search with twice the effort, from another seed, found a lower form, by over 0.02 J/m², in 0 of 40 bare films that keep their phase. The largest gain was 0.00 J/m², or 0% of their mean surface energy. The records give the forms so found, but a film with no such start may have missed as much."], "members": [{"member": "α (corundum, R-3c), (0001) with 6 layers (1.3 nm)", "r²SCAN+rVV10": 335.7, "r²SCAN": 311.7, "PBEsol": 273.6, "LDA": 284.1, "one-shot HSE06": 311.4}, {"member": "α (corundum, R-3c), (01-12) with 8 layers (1.5 nm)", "r²SCAN+rVV10": 368.2, "r²SCAN": 347.0, "PBEsol": 313.5, "LDA": 325.3, "one-shot HSE06": 361.4}, {"member": "α (corundum, R-3c), (10-10) with 10 layers (1.4 nm)", "r²SCAN+rVV10": 423.7, "r²SCAN": 398.7, "PBEsol": 359.4, "LDA": 383.3, "one-shot HSE06": 401.9}, {"member": "α (corundum, R-3c), (11-20) with 6 layers (1.5 nm)", "r²SCAN+rVV10": 382.4, "r²SCAN": 355.9, "PBEsol": 318.1, "LDA": 348.5, "one-shot HSE06": 358.7}, {"member": "β (C2/m), (-201) with 6 layers (1.4 nm)", "r²SCAN+rVV10": 301.1, "r²SCAN": 251.9, "PBEsol": 213.3, "LDA": 250.7, "one-shot HSE06": 220.7}, {"member": "β (C2/m), (001) with 6 layers (1.7 nm)", "note": "It lies on another cut of the crystal than the one that breaks the fewest bonds, on which it ended higher or left its phase. Like films may lie on either cut, and a difference between them can be mainly due to that.", "r²SCAN+rVV10": 308.7, "r²SCAN": 263.4, "PBEsol": 238.6, "LDA": 280.5, "one-shot HSE06": 226.4}, {"member": "β (C2/m), (010) with 10 layers (1.5 nm)", "r²SCAN+rVV10": 384.2, "r²SCAN": 329.6, "PBEsol": 293.8, "LDA": 349.1}, {"member": "β (C2/m), (100) with 6 layers (1.8 nm)", "r²SCAN+rVV10": 163.5, "r²SCAN": 123.9, "PBEsol": 108.5, "LDA": 142.4, "one-shot HSE06": 98.9}], "agreement": {"margin": 3.0, "all methods": {"on_each_member's_sign": {"agree": 8, "disagree": 0}, "on_each_pair's_order": {"agree": 25, "disagree": 1, "too_close_to_tell": 2}}, "r²SCAN against r²SCAN+rVV10": {"on_each_member's_sign": {"agree": 8, "disagree": 0}, "on_each_pair's_order": {"agree": 26, "disagree": 1, "too_close_to_tell": 1}, "mean_difference": -35.7, "mean_absolute_difference_as_percent_of_the_mean_size": 10.7, "mean_absolute_difference_in_changes_between_members_as_percent_of_their_mean_size": 17.4}, "PBEsol against r²SCAN+rVV10": {"on_each_member's_sign": {"agree": 8, "disagree": 0}, "on_each_pair's_order": {"agree": 26, "disagree": 1, "too_close_to_tell": 1}, "mean_difference": -68.6, "mean_absolute_difference_as_percent_of_the_mean_size": 20.6, "mean_absolute_difference_in_changes_between_members_as_percent_of_their_mean_size": 17.6}, "LDA against r²SCAN+rVV10": {"on_each_member's_sign": {"agree": 8, "disagree": 0}, "on_each_pair's_order": {"agree": 27, "disagree": 0, "too_close_to_tell": 1}, "mean_difference": -37.9, "mean_absolute_difference_as_percent_of_the_mean_size": 11.4, "mean_absolute_difference_in_changes_between_members_as_percent_of_their_mean_size": 14.3}, "one-shot HSE06 against r²SCAN+rVV10": {"on_each_member's_sign": {"agree": 7, "disagree": 0}, "on_each_pair's_order": {"agree": 20, "disagree": 0, "too_close_to_tell": 1}, "mean_difference": -43.4, "mean_absolute_difference_as_percent_of_the_mean_size": 13.3, "mean_absolute_difference_in_changes_between_members_as_percent_of_their_mean_size": 38.4}}}, {"quantity": "the film's gap, in eV", "methods_and_checks": ["Single points, in VASP unless another code is named, on r²SCAN+rVV10 structures that the learned potential PET-MAD searched, at 0 K with static nuclei. One-shot HSE06 is HSE06's energy and levels on r²SCAN+rVV10's orbitals, without self-consistency. The crystals' ionisation energies in HSE06, one-shot or self-consistent, against 9 from photoemission on oxides and GaN: 7% off on average (our mark is 10%), and 3 are too large in size; the changes between them are 71% off (mark 50%), and 24 of 27 go the right way. This missed our marks. A search with twice the effort, from another seed, found a lower form, by over 0.02 J/m², in 0 of 40 bare films that keep their phase. The largest gain was 0.00 J/m², or 0% of their mean surface energy. The records give the forms so found, but a film with no such start may have missed as much. One-shot gaps are wider than self-consistent ones by 10% in TiO2, 32% in CeO2, and within 5% of them in our other compounds that had both."], "members": [{"member": "α (corundum, R-3c), (0001) with 6 layers (1.3 nm)", "r²SCAN+rVV10": 3.51, "one-shot HSE06": 4.63}, {"member": "α (corundum, R-3c), (01-12) with 8 layers (1.5 nm)", "r²SCAN+rVV10": 2.94, "one-shot HSE06": 4.06}, {"member": "α (corundum, R-3c), (10-10) with 10 layers (1.4 nm)", "r²SCAN+rVV10": 2.73, "one-shot HSE06": 3.9}, {"member": "α (corundum, R-3c), (11-20) with 6 layers (1.5 nm)", "r²SCAN+rVV10": 2.45, "one-shot HSE06": 3.58}, {"member": "β (C2/m), (-201) with 6 layers (1.4 nm)", "r²SCAN+rVV10": 2.94, "one-shot HSE06": 4.09}, {"member": "β (C2/m), (001) with 6 layers (1.7 nm)", "note": "It lies on another cut of the crystal than the one that breaks the fewest bonds, on which it ended higher or left its phase. Like films may lie on either cut, and a difference between them can be mainly due to that.", "r²SCAN+rVV10": 1.65, "one-shot HSE06": 2.83}, {"member": "β (C2/m), (100) with 6 layers (1.8 nm)", "r²SCAN+rVV10": 2.9, "one-shot HSE06": 4.05}], "agreement": {"margin": 0.05, "one-shot HSE06 against r²SCAN+rVV10": {"on_each_member's_sign": {"agree": 7, "disagree": 0}, "on_each_pair's_order": {"agree": 18, "disagree": 0, "too_close_to_tell": 3}, "mean_difference": 1.15, "mean_absolute_difference_as_percent_of_the_mean_size": 41.9, "mean_absolute_difference_in_changes_between_members_as_percent_of_their_mean_size": 4.4}}}, {"quantity": "the crystal's ionisation energy through the film's faces, as their mean, in eV", "methods_and_checks": ["Single points, in VASP unless another code is named, on r²SCAN+rVV10 structures that the learned potential PET-MAD searched, at 0 K with static nuclei. One-shot HSE06 is HSE06's energy and levels on r²SCAN+rVV10's orbitals, without self-consistency. The crystals' ionisation energies in HSE06, one-shot or self-consistent, against 9 from photoemission on oxides and GaN: 7% off on average (our mark is 10%), and 3 are too large in size; the changes between them are 71% off (mark 50%), and 24 of 27 go the right way. This missed our marks. A search with twice the effort, from another seed, found a lower form, by over 0.02 J/m², in 0 of 40 bare films that keep their phase. The largest gain was 0.00 J/m², or 0% of their mean surface energy. The records give the forms so found, but a film with no such start may have missed as much. One-shot gaps are wider than self-consistent ones by 10% in TiO2, 32% in CeO2, and within 5% of them in our other compounds that had both."], "members": [{"member": "α (corundum, R-3c), (0001) with 6 layers (1.3 nm)", "r²SCAN+rVV10": 7.24, "one-shot HSE06": 8.03}, {"member": "α (corundum, R-3c), (01-12) with 8 layers (1.5 nm)", "r²SCAN+rVV10": 7.3, "one-shot HSE06": 8.07}, {"member": "α (corundum, R-3c), (10-10) with 10 layers (1.4 nm)", "r²SCAN+rVV10": 7.8, "one-shot HSE06": 8.58}, {"member": "α (corundum, R-3c), (11-20) with 6 layers (1.5 nm)", "r²SCAN+rVV10": 8.35, "one-shot HSE06": 9.13}, {"member": "β (C2/m), (-201) with 6 layers (1.4 nm)", "r²SCAN+rVV10": 8.32, "one-shot HSE06": 9.17}, {"member": "β (C2/m), (001) with 6 layers (1.7 nm)", "note": "It lies on another cut of the crystal than the one that breaks the fewest bonds, on which it ended higher or left its phase. Like films may lie on either cut, and a difference between them can be mainly due to that.", "r²SCAN+rVV10": 8.47, "one-shot HSE06": 9.32}, {"member": "β (C2/m), (100) with 6 layers (1.8 nm)", "r²SCAN+rVV10": 7.33, "one-shot HSE06": 8.18}], "agreement": {"margin": 0.05, "one-shot HSE06 against r²SCAN+rVV10": {"on_each_member's_sign": {"agree": 7, "disagree": 0}, "on_each_pair's_order": {"agree": 18, "disagree": 0, "too_close_to_tell": 3}, "mean_difference": 0.81, "mean_absolute_difference_as_percent_of_the_mean_size": 10.3, "mean_absolute_difference_in_changes_between_members_as_percent_of_their_mean_size": 6.6}}}, {"quantity": "the mean surface stress, in N/m", "methods_and_checks": ["Single points, in VASP unless another code is named, on r²SCAN+rVV10 structures that the learned potential PET-MAD searched, at 0 K with static nuclei. One-shot HSE06 is HSE06's energy and levels on r²SCAN+rVV10's orbitals, without self-consistency. It hasn't been checked against measurements. A search with twice the effort, from another seed, found a lower form, by over 0.02 J/m², in 0 of 40 bare films that keep their phase. The largest gain was 0.00 J/m², or 0% of their mean surface energy. The records give the forms so found, but a film with no such start may have missed as much."], "members": [{"member": "α (corundum, R-3c), (0001) with 6 layers (1.3 nm)", "r²SCAN+rVV10": -2.91}, {"member": "α (corundum, R-3c), (01-12) with 8 layers (1.5 nm)", "r²SCAN+rVV10": 0.67}, {"member": "α (corundum, R-3c), (10-10) with 10 layers (1.4 nm)", "r²SCAN+rVV10": 0.05}, {"member": "α (corundum, R-3c), (11-20) with 6 layers (1.5 nm)", "r²SCAN+rVV10": 2.65}, {"member": "β (C2/m), (-201) with 6 layers (1.4 nm)", "r²SCAN+rVV10": -2.34}, {"member": "β (C2/m), (001) with 6 layers (1.7 nm)", "note": "It lies on another cut of the crystal than the one that breaks the fewest bonds, on which it ended higher or left its phase. Like films may lie on either cut, and a difference between them can be mainly due to that.", "r²SCAN+rVV10": -0.07}, {"member": "β (C2/m), (010) with 10 layers (1.5 nm)", "r²SCAN+rVV10": 1.1}, {"member": "β (C2/m), (100) with 6 layers (1.8 nm)", "r²SCAN+rVV10": 2.43}]}]}